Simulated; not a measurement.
{"formula": "PaIrAl", "space_group": "P-62m", "property": "Mössbauer parameters", "of": {"nucleus": "193Ir"}, "method": {"name": "r²SCAN", "program": "dft", "known_error": "These runs use's own PAW data, which differ from the ground state's."}, "notes": ["Spin–orbit coupling is left out, which can move the gradients at and beside Pa and Ir. In our tests it moved some heavy elements' by next to nothing, and Bi's in Bi₂Se₃ by over half.", "The remaining notes are on the crystal's structure and ground state.", "Few compounds of Pa have been made, so a missing competing phase is likelier than usual.", "DFT can miss strong correlation in the 5f bands of protactinium, so the real states at the Fermi level may be quite different."], "structure": {"cell": {"a": 7.029, "c": 4.045}, "sites": [["Pa", "3f", 0.4194, 0, 0], ["Ir", "1a", 0, 0, 0], ["Ir", "2d", "1/3", "2/3", 0.5], ["Al", "3g", 0.7647, 0, 0.5]], "relaxed_in": "r²SCAN", "starting_structure": "a calculated one from the Alexandria database"}, "values": {"sites": {"Ir1": {"isomer_shift_mm_per_s": 1.37, "quadrupole_splitting_mm_per_s": -0.74, "Vzz_1e21_V_per_m2": -4.81, "asymmetry": 0, "Vzz_axis": "along c"}, "Ir2": {"isomer_shift_mm_per_s": 2.39, "quadrupole_splitting_mm_per_s": 7.02, "Vzz_1e21_V_per_m2": 45.5, "asymmetry": 0, "Vzz_axis": "along c"}}, "mean_isomer_shift_mm_per_s": 2.05}, "ground_state": {"method": "r²SCAN", "program": "dft", "energy_above_hull_meV_per_atom": 0, "magnetic_order": "none"}, "notes_on_the_results": {"notes": ["The parameters are for atoms at rest. Velocities are for the γ ray of 73 keV. The splitting has the sign of eQVzz, for the ground level's tabulated quadrupole moment Q of +751 mb (Stone, IAEA, INDC(NDS)-0833, 2021). A site's number counts its element's sites in the structure's order.", "By Löwdin's projections in the DFT code, Ir1's d orbitals hold 7.95 electrons, and dxy + dx²−y² − (dxz + dyz)/2 − dz² is −0.02, with z along the axis of Vzz; Ir2's d orbitals hold 7.81 electrons, and dxy + dx²−y² − (dxz + dyz)/2 − dz² is +0.08, with z along the axis of Vzz. These counts move charge from anions to cations, so they compare only between sites with like neighbours, and to about 0.03 electron. A positive imbalance makes Vzz more positive, but uneven p orbitals, which aren't counted, often outweigh it.", "The isomer shift is against Ir metal, from the density at the nucleus by a straight line that is fitted to the measured shifts of 7 sites. So few sites make the known error itself unsure, and five of them are complex ions, which we calculated in salts of our own choice."]}, "run_times": {"this_property": ["r²SCAN single point with electric field gradients (9 atoms, 2,880 k-points): 1.7 min on 4 vCPUs (Intel Xeon).", "r²SCAN single point with electric field gradients on a coarser k-mesh as a check (9 atoms, 1,296 k-points): 76 s on 4 vCPUs (Intel Xeon).", "r²SCAN single point (9 atoms, 588 k-points): 85 s on 4 vCPUs (Intel Xeon).", "Together these used 18 vCPU-minutes."]}}